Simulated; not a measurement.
{"formula": "Nb9MoO25", "space_group": "C2", "property": "surface energy and work function", "of": {"face": "(0 0 1)", "terminations": ["half a plane of O, with half a plane of O at 1.28 Å and Mo at 1.47 Å beneath it as cut", "half a plane of O, with Nb at 0.55 Å, O at 1.12 Å, half a plane of O at 1.42 Å and Nb at 1.93 Å beneath it as cut"]}, "method": {"name": "r²SCAN+U (U = 2.7 eV on Mo) on a slab", "program": "dft", "known_error": "In our r²SCAN tests on four faces of Fe and Ni, work functions were 0.25 to 1.0 eV too low, and Fe's mean surface energy matched measurement; other magnets' are untested. No slab in those tests had a U."}, "notes": ["The slab was started in the crystal's magnetic order, and no other was tried at the face.", "The surface stress is rough: in our test on one face of a metal, it went from 0.8 to 1.9 N/m with the mesh and the thickness.", "The cut isn't flat, but goes round some atoms.", "The cut breaks 14.0 Nb–O (2.16 to 2.30 Å) bonds per nm², for the two new faces together.", "The slab's two sides differ, so its energy and stress are their means, and any pair of numbers is in the order of the terminations.", "With a U, the d or f electrons at a face may have several states, and no other was sought.", "The slab is bare and stoichiometric. A learned potential (PET-OMat) chose its cut and starting positions, from which r²SCAN+U relaxed it, with its middle held. A reconstruction may have been missed, and no other thickness was tried.", "The remaining notes are on the crystal's structure and ground state.", "r²SCAN+U can choose the wrong magnetic order, or give one to a crystal that really has none."], "caution": "The crystal's structure or ground state is in some doubt; see the notes after the results.", "values": {"mean_surface_energy_J_per_m2": 1.06, "work_function_eV": [7.07, 3.31], "mean_tensile_surface_stress_averaged_over_directions_N_per_m": 2.0, "outer_atoms_move_out_from_slab_middle_A": [{"O": -0.13}, {"O": -0.01}]}, "structure": {"cell": {"a": 22.481, "b": 3.821, "c": 15.897, "beta": 135}, "sites": [["Nb", "2a", 0, 0, 0], ["Nb", "4c", 0.0971, 0.9725, 0.3181], ["Nb", "4c", 0.124, 0.9639, 0.807], ["Nb", "4c", 0.183, 0.476, 0.559], ["Nb", "4c", 0.2209, 0.9678, 0.1238], ["Mo", "2b", 0, 0.2199, 0.5], ["O", "2a", 0, 0.479, 0], ["O", "4c", 0.0154, 0.9693, 0.7365], ["O", "4c", 0.0498, 0.9753, 0.1672], ["O", "4c", 0.0568, 0.4707, 0.4827], ["O", "4c", 0.074, 0.9693, 0.6308], ["O", "4c", 0.1112, 0.472, 0.3634], ["O", "4c", 0.1173, 0.9722, 0.0675], ["O", "4c", 0.1484, 0.4675, 0.8072], ["O", "4c", 0.1588, 0.9724, 0.5104], ["O", "4c", 0.1768, 0.9683, 0.9636], ["O", "4c", 0.2132, 0.9711, 0.39], ["O", "4c", 0.2211, 0.4701, 0.7057], ["O", "4c", 0.2478, 0.9681, 0.859]], "relaxed_in": "r²SCAN+U (U = 2.7 eV on Mo)", "starting_structure": "a guess, made by putting other elements into another crystal's structure, and relaxing or resizing it with learned potentials", "slab": {"atoms": 35, "thickness_A": 11.2, "surface_cell": {"a": 3.82, "b": 11.4, "gamma": 99.6}}}, "ground_state": {"method": "r²SCAN+U", "program": "dft", "energy_above_hull_meV_per_atom": 15, "magnetic_order": "ferromagnetic", "kind_of_order_is_decided_in_this_method": false}, "notes_on_the_results": {"notes": ["Another cut of this face gives 1.14 J/m², as the mean of its two sides.", "The remaining notes are on the crystal's structure and ground state.", "The ground state's Fermi level lies about 0.2 eV above a gap of about 2.7 eV, with 1 electron between them for every 35 atoms. A functional without exact exchange, or a high symmetry, can spread out a carrier that the real crystal traps.", "The crystal comes out as a metal with its U, which suits insulators: a U favours moments, and an order of charges or orbitals that would open a gap can be missed."]}, "run_times": {"this_property": ["The learned potential PET-OMat, first guess at the structure, which DFT may not use (35 atoms): 9 s on 4 vCPUs (AMD EPYC).", "The learned potential PET-OMat, screening and relaxations of candidate slabs, 5 runs: from 2.3 min (at most 96 atoms, 1 face) to 7.7 min (at most 174 atoms, 9 faces) on 16 vCPUs, summing to 20 min.", "r²SCAN+U relaxation in a fixed cell, 6 runs (spin-polarised, cell with vacuum): from 3.1 min (35 atoms, 40 k-points, 8 steps) to 21 min (70 atoms, 30 k-points, 13 steps) on 16 vCPUs (Intel Xeon), summing to 58 min.", "r²SCAN+U single point, 9 runs (spin-polarised): from 3.5 min (35 atoms, 450 k-points) to 14 min (35 atoms, 540 k-points) on 16 vCPUs, summing to 66 min.", "r²SCAN+U single point with band energies, 2 runs (70 atoms, 60 k-points, bands at 21 k-points, spin-polarised, cell with vacuum): 4.8 to 10 min each on 16 vCPUs.", "Together these used 42 vCPU-hours.", "These runs were for 6 cuts of its faces together."]}}